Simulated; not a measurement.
{"film": "amorphous In–Ga–Zn oxide (In:Ga:Zn = 3:1:2)", "defect": "an oxygen vacancy", "method": "Plane-wave PAW DFT in VASP 6.6.1, with the potentials In_d, Ga_d_GW, Zn, O and H, at 450 eV, in a periodic amorphous cell of about 72 metal atoms, made self-consistent at the one k-point (¼, ¼, ¼). Each run begins with a rough one in PBEsol, which in a charged cell gives a BRMIX warning, as it starts from neutral atoms. Every run is a single point at a structure that r²SCAN relaxed in our DFT code, in a cell that a learned potential had quenched. A defect's structure is a minimum from a search about one site. It needn't be the lowest there, nor its charge the stable one. The cell has one defect for about 100 O, and a uniform background cancels any charge. Its O are matched to the perfect film's by the least movement, which also names any vacant site, and a distance from the defect is from the nearest of that site and its H. r²SCAN and LAK are meta-GGAs, and HSE06 is a screened hybrid. A quadrupole coupling, as NMR sees it, is C_Q = eQV_zz/h, where V_zz is the largest principal value in size of the electric field gradient at the nucleus, with the atoms at rest and no spin. η is that tensor's asymmetry, from 0 to 1, and near 1 the sign of C_Q means little. Q is 2.85783 for ²H, −25.58 for ¹⁷O, 772 for ¹¹⁵In, 107 for ⁷¹Ga and 122 for ⁶⁷Zn, in mb (Pyykkö, Mol. Phys. 116, 1328, 2018), the last good to 8%. The cores are frozen, so their polarisation is left out. The atoms described are any H, any hydroxyl's O, the nearest metal to any H on metal and, where electrons are trapped, the nearby metal or pair of metals whose spheres gain most s electrons in r²SCAN. Beside an H, those must also match the metals that hold the electrons in our DFT code. If that leaves no O or no metal, the most changed one is added, which is that within 4 Å whose 1s level the defect moves most, up or down. In, Ga and Zn count as bonded to O within 2.65, 2.35 and 2.5 Å, and to H within 2.45, 2.2 and 2.25, and H to O within 1.3.", "film's_making": "The film is modelled by 7 cubic, periodic and stoichiometric cells of 168 atoms, with no surface and no hydrogen of their own. A learned potential cooled each from a melt, at 10 K/ps from 1,900 to 700 K, at no pressure. 1 more of this film's cells was dropped for beginning to crystallise. r²SCAN relaxed the cells to zero pressure, though a cube keeps a shear stress of about 1 GPa, and aged them: it put a vacancy (neutral, and +2) or a proton at each O, or a hydride beside each metal atom, relaxed, undid that and relaxed again, and kept any form that was over 0.04 eV lower with no O–O or metal–metal bond. A wider search can still find lower ones. A sputtered or ALD film isn't made so, and its structure may differ.", "known_errors": "Against PySCF's r²SCAN with all electrons in 11 small molecules, the gradients at In, Ga and Zn were on average 10 to 12% too small with the usual potentials, and 2 to 4% with semicore ones, which free the next s and p shells. With either they were about 4% too small at O, and 3% too large at H. In four cells of amorphous InGaZnO₄, semicore potentials raised In's by 10%, Ga's by 9% and Zn's by 4%. No value here is corrected for that. In five defects' cells with the usual potentials, a cutoff of 600 eV or four k-points moved an element's in r²SCAN by under 1% on average. No larger cell was tried, and no second code has repeated a film.", "lab_check": "Against seven measured couplings of Zn, Ga and O in crystalline oxides and hydroxides, r²SCAN's median miss was 20%, which misses our bar of 15%, LAK's 20% and HSE06's 18%. r²SCAN's were 20 to 26% too small at three Ga, 43% at the one Zn, and up to 17% too large at three O. With semicore potentials, which we tried afterwards, its median miss was 18%. We found none at In or H, or in a film.", "series": "Quadrupole couplings: oxygen vacancies in amorphous In–Ga–Zn oxide (In:Ga:Zn = 3:1:2)", "cell": {"name": "cell 2, site 140", "atoms_with_no_defect": "In36 Ga12 Zn24 O96", "side_Å": 12.87, "film's_density_g/cm³": 6.19}, "charge": "+2", "metals_about_the_vacant_site_in_the_perfect_film": "InGa2Zn", "atoms_within_4_Å_of_the_defect_or_described_below,_by_their_numbers_in_this_cell,_xyz_in_Å": "the vacant site: 0.00 0.00 0.00; O 87: 1.01 -1.20 0.23; Zn 64: 0.42 -0.04 1.99; In 0: -0.95 -1.81 -0.26; Ga 36: 1.63 -0.48 -1.32; Ga 47: -0.23 2.04 -1.02; O 78: 1.61 1.35 -0.96; O 164: -1.84 1.33 -0.51; O 132: 0.20 -0.78 -2.46; O 148: -1.17 -1.24 1.98; O 154: 0.29 3.28 0.25; O 126: 1.06 1.60 2.72; O 130: -1.69 1.50 2.58; O 106: -0.25 -3.57 0.70; O 77: -2.95 -2.14 -0.27; O 121: 1.46 -1.50 3.00; In 35: 1.69 -2.95 1.40; O 150: -0.22 2.39 -2.80; Zn 70: 0.14 0.73 -3.75; O 153: 3.71 -0.40 1.13; O 122: 3.35 -0.67 -1.95; In 5: -3.09 2.16 1.24; In 17: -0.29 3.18 2.40", "about_this_form": ["A wider search in r²SCAN has since found a lower form at this site and charge.", "The film doesn't go back once this defect is undone, so its changes include a lasting rearrangement."], "nuclei": [{"nucleus": "¹⁷O of atom 87", "is": "the most changed O within 4 Å", "neighbours_(and_how_many_O_each_metal_has)": "Ga at 1.82 Å (4 O), In at 2.11 Å (5 O), Zn at 2.18 Å (4 O), In at 2.22 Å (6 O)", "from_the_defect_Å": 1.58, "in_the_perfect_film": "Ga at 1.81 Å (5 O), Zn at 2.01 Å (4 O), In at 2.09 Å (6 O), In at 2.48 Å (6 O)", "moved_from_there_Å": 1.24, "in_the_perfect_film_in_r²SCAN": {"C_Q_MHz": -2.98, "η": 0.78}, "C_Q_MHz": {"r²SCAN": 1.97, "LAK": 1.86, "HSE06": 2.09}, "η": {"r²SCAN": 0.23, "LAK": 0.17, "HSE06": 0.27}}, {"nucleus": "⁶⁷Zn of atom 64", "is": "the most changed metal within 4 Å", "neighbours": "O at 1.91, 1.99, 2.06 and 2.18 Å; nearest metal Zn at 2.67 Å", "from_the_defect_Å": 2.04, "in_the_perfect_film": "O at 1.93, 1.99, 2.00 and 2.12 Å; nearest metal Zn at 2.78 Å", "moved_from_there_Å": 0.25, "in_the_perfect_film_in_r²SCAN": {"C_Q_MHz": 19.6, "η": 0.93}, "C_Q_MHz": {"r²SCAN": -27.3, "LAK": -27.8, "HSE06": -28.7}, "η": {"r²SCAN": 0.67, "LAK": 0.68, "HSE06": 0.63}}], "other_atoms_within_4_Å": {"columns": "the atom (and its neighbours), its distance from the defect in Å, C_Q in MHz in the perfect film in r²SCAN, the same here in r²SCAN, LAK and HSE06, and η here in r²SCAN", "rows": ["In 0 (5 O, was 6 O) 2.06 -182 -329 -327 -350 0.20", "Ga 36 (4 O, was 5 O) 2.15 -24.3 -12.7 -12.7 -13.3 0.69", "Ga 47 (4 O) 2.29 10.1 29.8 29.9 30.7 0.12", "O 78 (In2Ga2, was In2Ga) 2.31 -4.63 4.91 4.63 5.11 0.16", "O 164 (In2Ga) 2.32 4.66 -4.22 -3.97 -4.42 0.61", "O 132 (InGaZn, was In2GaZn) 2.59 2.60 -2.70 -2.57 -2.84 0.63", "O 148 (InZn3, was GaZn3) 2.61 -2.15 4.68 4.52 4.74 0.14", "O 154 (In2GaZn) 3.30 -2.32 -1.76 -1.71 -1.84 0.57", "O 126 (In2Zn) 3.33 5.15 5.59 5.23 5.83 0.29", "O 130 (In2Ga) 3.43 5.08 5.21 4.93 5.42 0.38", "O 106 (In4) 3.65 3.19 -2.91 -2.79 -3.01 0.52", "O 77 (InGaZn2) 3.65 -2.95 -3.23 -3.00 -3.50 0.50", "O 121 (In2Zn2) 3.66 -1.69 2.30 -2.17 2.44 0.99", "In 35 (6 O) 3.68 122 195 192 205 0.52", "O 150 (InGaZn) 3.69 5.10 4.25 4.00 4.42 0.72", "Zn 70 (4 O) 3.82 6.0 12.4 12.7 12.7 0.68", "O 153 (In2Zn) 3.90 4.00 4.28 3.95 4.49 0.16", "O 122 (InGaZn2) 3.93 1.45 -2.18 -2.12 -2.25 0.70", "In 5 (6 O, was 5 O) 3.97 327 -413 -411 -436 0.26", "In 17 (6 O) 3.99 -143 -151 -149 -160 0.43"]}, "run_times": ["r²SCAN ground state, with core levels and field gradients, in VASP, 2 runs (167 to 168 atoms): 528 to 549 s each on 16 vCPUs (AMD EPYC, Intel Xeon).", "LAK ground state, with core levels and field gradients, in VASP (167 atoms): 929 s on 16 vCPUs (AMD EPYC).", "HSE06 ground state, with core levels and field gradients, in VASP (167 atoms): 3,002 s on 16 vCPUs (Intel Xeon)."]}